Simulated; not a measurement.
{"material": "amorphous C₂₉N₂₅H₂₃Si₂₃ at 2.001 g/cm³", "nominal_atomic_percent": {"C": 29.0, "H": 23.0, "N": 25.0, "Si": 23.0}, "how_its_cells_were_made": "Learned potentials (NEPs) cooled 6 melts of about 119 atoms (starting temperature 3400 to 4000 K) at 7.4 to 35 K/ps, at the stated density. Of several coolings of each, the amorphous one of lowest energy was annealed by the learned potential PET-MAD. The amorphous ones were 6 from NEP89. VASP, in r²SCAN+rVV10 without spin, then relaxed each glass's atoms at 0 K. Springs hindered gas molecules from forming while it was hot. The density is an input. So fast a quench leaves far more dangling bonds than a real film has, and the composition may really crystallise or unmix.", "cell": "Number 4 of 5. One cell's values scatter about the glass's.", "atoms_in_the_cell": {"C": 35, "H": 28, "N": 30, "Si": 27}, "structure": {"method": "A learned potential's quench, last relaxed in r²SCAN+rVV10 by our DFT code.", "cubic_cell_side_angstrom": 11.053, "positions_angstrom": {"C": [[6.38, 0.63, 10.15], [3.83, 10.27, 7.03], [10.33, 4.92, 3.56], [5.47, 1.17, 9.33], [2.09, 8.58, 4.49], [5.89, 2.21, 8.31], [0.56, 4.13, 3.63], [10.81, 11.05, 5.35], [8.71, 2.86, 3.55], [9.02, 4.23, 3.1], [3.01, 3.45, 8.49], [1.56, 4.19, 4.54], [4.88, 9.53, 7.39], [1.87, 10.42, 0.45], [5.42, 6.43, 7.06], [1.19, 8.46, 9.94], [10.55, 10.75, 6.69], [4.96, 6.53, 5.76], [2.23, 8.06, 3.25], [5.14, 9.67, 2.97], [1.75, 10.15, 1.79], [6.32, 5.56, 7.69], [5.33, 10.66, 3.86], [7.48, 10.08, 0.56], [2.67, 8.18, 0.75], [9.42, 6.51, 6.54], [2.24, 8.8, 2.03], [2.91, 3.19, 9.8], [7.26, 5.55, 8.63], [8.36, 5.02, 2.13], [5.0, 2.49, 2.31], [6.24, 2.26, 2.79], [2.31, 9.26, 10.71], [0.03, 9.57, 7.26], [6.32, 10.59, 0.03]], "H": [[2.8, 9.96, 7.23], [2.12, 7.94, 5.36], [3.39, 3.58, 5.18], [2.73, 2.16, 10.11], [4.14, 9.61, 2.55], [1.54, 5.94, 7.11], [0.23, 2.93, 7.32], [10.21, 5.58, 4.42], [7.56, 4.69, 9.21], [2.9, 2.67, 7.75], [2.41, 6.99, 3.16], [4.49, 0.26, 4.08], [2.0, 9.65, 4.66], [0.62, 8.9, 6.65], [6.16, 3.15, 8.79], [1.56, 0.29, 11.02], [4.25, 7.34, 5.57], [3.93, 0.18, 6.54], [4.75, 2.09, 1.32], [6.57, 4.49, 6.02], [1.42, 4.68, 5.51], [3.13, 9.52, 10.03], [5.07, 2.45, 7.63], [9.53, 2.45, 4.14], [5.35, 10.2, 0.32], [4.46, 0.77, 9.27], [7.36, 1.09, 10.08], [3.24, 4.44, 8.11]], "N": [[7.19, 4.88, 1.49], [8.59, 6.93, 5.85], [2.59, 3.89, 1.61], [0.07, 0.21, 4.21], [1.66, 5.64, 10.44], [6.83, 8.32, 8.43], [8.95, 2.04, 7.97], [4.81, 5.3, 2.94], [9.7, 7.65, 8.91], [8.13, 0.11, 3.3], [7.02, 1.49, 5.56], [5.56, 7.36, 1.12], [10.34, 4.82, 8.84], [10.94, 2.7, 9.96], [7.29, 9.47, 5.58], [7.64, 9.1, 1.54], [3.86, 7.34, 9.4], [7.7, 10.98, 7.72], [6.5, 4.38, 4.99], [1.17, 6.63, 7.77], [2.85, 3.66, 4.32], [8.87, 1.56, 0.71], [10.07, 10.37, 1.59], [4.4, 5.43, 0.23], [10.85, 4.15, 0.91], [0.43, 1.78, 1.72], [9.86, 10.59, 9.59], [6.72, 7.24, 3.7], [9.25, 8.57, 3.79], [10.71, 6.98, 1.11]], "Si": [[10.34, 2.42, 0.52], [10.27, 3.06, 8.4], [7.95, 7.26, 9.19], [3.83, 3.86, 2.88], [5.71, 5.61, 1.44], [10.49, 6.36, 8.08], [7.03, 2.85, 4.4], [0.23, 4.44, 10.27], [7.92, 8.12, 4.64], [2.14, 7.04, 9.14], [10.72, 9.13, 9.03], [1.02, 7.24, 0.32], [5.79, 5.81, 4.28], [10.03, 5.72, 1.89], [6.77, 9.63, 7.24], [7.99, 1.59, 2.34], [7.33, 1.56, 7.28], [8.88, 9.68, 2.66], [7.01, 10.98, 4.63], [9.32, 0.31, 8.06], [3.0, 4.51, 0.05], [6.27, 8.32, 2.33], [4.18, 7.17, 0.14], [0.32, 0.15, 2.38], [5.08, 7.86, 8.2], [9.15, 10.91, 0.19], [1.01, 3.39, 2.05]]}}, "density": {"method": "It's an input.", "g_per_cm3": 2.0}, "pressure": {"method": "The static pressure at that density, in r²SCAN+rVV10 by our DFT code.", "known_error": "It was within 1.5 GPa of VASP's in 19 films. It depends on the quench, and isn't a prediction of a deposited film's stress.", "gpa": -3.6}, "thermal_conductivity": {"method": "Calculated by the harmonic theory of Allen and Feldman, in r²SCAN+rVV10 without spin, by our plane-wave PAW DFT code. That relaxed the cell's atoms again at its volume, to 0.003 eV/Å, and found its force constants by perturbation theory, at 500 eV and the k-point (¼, ¼, ¼). They were interpolated to 4×4×4 wavevectors. The long-ranged forces of the Born charges are left out in this cell, where the filled and empty levels at that k-point, which may be a defect's, lie within 0.5 eV, and the levels there are smeared by 0.05 eV. A mode's diffusivity sums its couplings to the others by the heat flux, and we gave that sum's delta function a Gaussian's standard deviation of 1.8 meV, which is four spacings of the lower half of the modes. The modes have Bose–Einstein statistics, and the structure is frozen at every temperature. Anharmonicity, the long free paths of sound waves, any electrons' heat and a film's interfaces are left out.", "known_error": "It failed its check, and can read far too low. For 17 films of silicon nitride, silicon and carbon at room temperature, it gave a median 0.7 of the measured value, and 0.4 to 1.0 for eight in ten. It told them apart no better than one constant does. Hydrogenated silicon came out at a third of the measured value, and a bulk diamond-like carbon at under a tenth. Three carbon films read 0.8 to 1.5 at room temperature, and 0.4 to 0.9 at 100 K.", "at_300_k_w_per_m_k": 0.718, "along_x_y_and_z_at_300_k_w_per_m_k": [0.691, 0.734, 0.729], "by_temperature_w_per_m_k": {"100 K": 0.31, "150 K": 0.464, "200 K": 0.578, "250 K": 0.659, "300 K": 0.718, "400 K": 0.793, "500 K": 0.836, "600 K": 0.862}}, "notes_on_the_results": {"remarks": ["One melt gave no relaxation. The relaxation stalled."]}, "run_times": ["r²SCAN+rVV10 relaxation, perturbation theory and Allen–Feldman sums in our DFT code (120 atoms): 701 s on 16 vCPUs (AMD EPYC)."]}